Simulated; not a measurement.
{"material": "ScAl₃ on CdZnTe₂(110)", "family": "metallic compounds on III–V and II–VI semiconductors", "design": {"semiconductor": "CdZnTe2", "face": "(110)", "contact": "ScAl3"}, "name": "ScAl₃ on CdZnTe₂(110)", "semiconductor": "CdZnTe2", "semiconductor_face": "(110)", "contact": "ScAl3", "contact_structure": "Cu₃Au type", "contact_space_group": "Pm-3m", "spin": "none, so any magnetic order is left out", "terminating_element": null, "segregated_element": null, "method": "Periodic cells of alternating semiconductor and contact, each with two interfaces and its own orientation of the contact, which takes the strain. The learned potential PET-MAD chose each cell's endings and arrangement. Our DFT code then relaxed all but the semiconductor's middle in r²SCAN (PAW, 480 eV). A barrier joins r²SCAN's Fermi level to the bulk's HSE06 band edges through the electrostatic potential in that middle, with spin–orbit coupling in the valence edge. It and the interface energy are means of the cell's two interfaces. The interface energy is against the bulk semiconductor and the strained contact, whose strain energy is the learned potential's, at the chemical potentials given, which are in the middle of any range that is left free, and against the pure element for any added atoms. That with no reservoir has each cell at the potentials that favour it least, of those that the two crystals allow with the difference between the two mixed elements held as given. A relaxation has settled once its forces are under 0.12 eV/Å and the next step promises under 0.03 eV, or once they are under 0.35 eV/Å and two steps have gained under 0.03 eV.", "check_against_measurements": {"summary": "This method failed its comparison with measurements on such contacts. Against 47 published barriers of cleanly laid contacts on III–V crystals, nearly all pure metals and two on an antimony-covered face, it was 0.30 eV off (root mean square), and 0.19 eV too low on average. The difference between two contacts on one crystal was 0.22 eV off, which is worse than the 0.17 eV of predicting none, though the difference between two semiconductors under one metal did beat that. These compounds, the ordered alloys and interface energies are unchecked. So these values are this method's, and aren't known to be a real contact's.", "properties": {}}, "notes": ["with one cell, the barrier is that of the arrangement found, and another search could give a different one", "every interface is clean and at 0 K; the search lets the outer 3 to 4 Å of each crystal mix, which for a reactive metal can take up most or all of the contact, as that may be only 11 Å thick", "the search is short and can miss the lowest arrangement, and the barriers have no image lowering or band bending", "the k-mesh is shifted to leave out the zone's centre, so states at a band's very edge aren't sampled; a negative barrier means that the Fermi level lies in the band, and its size is rough", "VASP supplied the band edges' small steps from the k-mesh to the true extrema, and the spin–orbit shift", "the two mixed elements' chemical potentials differ as the energies of formation of CdTe and ZnTe do, or as nearly as the contact allows", "CdZnTe₂ is an ordered crystal, which stands for the alloy with equal parts", "a parent compound's calculated gap is 0.2 to 0.4 eV too narrow, so this crystal's is probably narrower than the real alloy's", "the comparison with measurements above has no II–VI crystal; in a separate one, electron barriers on ZnS, ZnTe and CdTe were nearly 0.4 eV too low"], "caution": "Some of these results are doubtful; see the notes after them.", "electron_barrier_eV": 0.44, "hole_barrier_eV": 1.03, "hse06_band_gap_eV": 1.48, "interface_energy_J_per_m2": 0.8, "interface_energy_with_no_reservoir_J_per_m2": 1.28, "values_are": "means over the cells", "cells_without_a_result": 0, "barrier_standard_error_eV": 0.2, "barrier_standard_error_is": "from the difference between a cell's two interfaces", "chemical_potentials_against_the_elements_eV": {"Cd": -0.56, "Zn": -0.56, "Te": -0.56, "Sc": -0.98, "Al": -0.33}, "cells": [{"contact_face": "(210)", "contact_strains_percent": [4.0, -2.2], "area_angstrom2": 114.0, "formula": "Al63Cd21Sc24Te50Zn22", "electron_barrier_eV": 0.44, "hole_barrier_eV": 1.03, "interface_energy_J_per_m2": 0.8, "rough_electron_barriers_at_the_semiconductors_upper_and_lower_faces_from_the_field_in_its_middle_eV": [0.24, 0.65], "k_mesh": [4, 2, 1], "largest_force_eV_per_angstrom": 0.073, "relaxation_settled": true, "thickest_mixed_layer_angstrom": 0.5, "contact_atoms": 87, "contact_atoms_over_3.6_angstrom_from_the_semiconductors": 54, "structure_from_the_learned_potential": {"lattice_angstrom": [[8.936, 0.0, 0.0], [0.0, 12.753, 0.0], [4.493, -3.556, 39.799]], "species": ["Al", "Al", "Al", "Al", "Al", "Al", "Al", "Al", "Sc", "Al", "Sc", "Sc", "Al", "Al", "Al", "Al", "Al", "Al", "Zn", "Al", "Sc", "Sc", "Sc", "Te", "Te", "Te", "Zn", "Te", "Te", "Te", "Te", "Te", "Te", "Te", "Cd", "Cd", "Cd", "Cd", "Zn", "Te", "Zn", "Te", "Zn", "Te", "Zn", "Te", "Te", "Cd", "Te", "Cd", "Te", "Cd", "Te", "Cd", "Zn", "Te", "Zn", "Te", "Zn", "Te", "Zn", "Te", "Te", "Cd", "Te", "Cd", "Te", "Cd", "Te", "Cd", "Zn", "Te", "Zn", "Te", "Zn", "Te", "Zn", "Te", "Te", "Cd", "Te", "Cd", "Te", "Cd", "Te", "Cd", "Zn", "Te", "Zn", "Te", "Zn", "Te", "Zn", "Te", "Te", "Cd", "Te", "Cd", "Te", "Cd", "Te", "Cd", "Zn", "Zn", "Zn", "Zn", "Te", "Te", "Te", "Te", "Te", "Te", "Te", "Te", "Al", "Sc", "Cd", "Sc", "Al", "Sc", "Al", "Al", "Al", "Al", "Al", "Al", "Sc", "Al", "Sc", "Sc", "Al", "Al", "Al", "Al", "Al", "Al", "Al", "Al", "Sc", "Sc", "Sc", "Al", "Al", "Al", "Al", "Al", "Al", "Al", "Al", "Al", "Sc", "Sc", "Sc", "Al", "Al", "Al", "Al", "Al", "Al", "Al", "Al", "Al", "Sc", "Sc", "Sc", "Al", "Al", "Al", "Al", "Al", "Al", "Al", "Al", "Al", "Sc", "Sc", "Sc", "Al", "Al", "Al"], "cartesian_positions_angstrom": [[0.56, 5.651, -16.658], [0.566, 1.378, -16.627], [0.575, 9.904, -16.601], [5.025, 3.509, -16.689], [5.073, 7.876, -16.647], [5.067, 12.035, -16.537], [3.22, 5.629, -15.825], [3.318, 9.894, -15.69], [7.707, 3.555, -15.757], [3.223, 1.428, -15.656], [7.707, 7.743, -15.694], [7.774, 12.033, -15.526], [5.757, 5.648, -15.289], [5.78, 1.423, -15.068], [1.422, 7.695, -14.853], [5.902, 9.945, -14.818], [1.431, 3.651, -14.817], [1.498, 12.095, -14.746], [0.05, 1.623, -13.98], [8.694, 9.732, -13.907], [4.243, 7.634, -13.884], [4.291, 3.6, -13.802], [4.141, 12.082, -13.555], [6.901, 4.767, -13.186], [2.217, 5.653, -13.032], [2.378, 9.607, -12.775], [8.586, 11.978, -12.673], [6.487, 0.936, -12.552], [6.692, 8.422, -12.559], [2.43, 1.66, -12.44], [4.444, 11.459, -10.193], [8.904, 11.387, -10.072], [4.463, 5.033, -10.079], [0.069, 4.991, -10.046], [2.276, 3.286, -9.891], [6.613, 9.725, -9.901], [2.266, 9.773, -9.768], [6.722, 3.566, -9.559], [-0.007, 0.053, -7.781], [6.707, 7.845, -7.844], [0.011, 6.336, -7.823], [6.671, 1.429, -7.802], [4.444, -0.042, -7.846], [2.237, 7.833, -7.815], [4.476, 6.347, -7.819], [2.241, 1.44, -7.803], [0.0, 11.288, -5.585], [6.702, 9.564, -5.585], [0.0, 4.912, -5.585], [6.702, 3.188, -5.585], [4.468, 11.288, -5.585], [2.234, 9.564, -5.585], [4.468, 4.912, -5.585], [2.234, 3.188, -5.585], [0.0, 0.0, -3.351], [6.702, 7.841, -3.351], [0.0, 6.376, -3.351], [6.702, 1.464, -3.351], [4.468, 0.0, -3.351], [2.234, 7.841, -3.351], [4.468, 6.376, -3.351], [2.234, 1.464, -3.351], [0.0, 11.288, -1.117], [6.702, 9.564, -1.117], [0.0, 4.912, -1.117], [6.702, 3.188, -1.117], [4.468, 11.288, -1.117], [2.234, 9.564, -1.117], [4.468, 4.912, -1.117], [2.234, 3.188, -1.117], [0.0, 0.0, 1.117], [6.702, 7.841, 1.117], [0.0, 6.376, 1.117], [6.702, 1.464, 1.117], [4.468, 0.0, 1.117], [2.234, 7.841, 1.117], [4.468, 6.376, 1.117], [2.234, 1.464, 1.117], [0.0, 11.288, 3.351], [6.702, 9.564, 3.351], [0.0, 4.912, 3.351], [6.702, 3.188, 3.351], [4.468, 11.288, 3.351], [2.234, 9.564, 3.351], [4.468, 4.912, 3.351], [2.234, 3.188, 3.351], [0.0, 0.0, 5.585], [6.702, 7.841, 5.585], [0.0, 6.376, 5.585], [6.702, 1.464, 5.585], [4.468, 0.0, 5.585], [2.234, 7.841, 5.585], [4.468, 6.376, 5.585], [2.234, 1.464, 5.585], [0.008, 11.301, 7.801], [6.726, 9.577, 7.802], [-0.009, 4.762, 7.636], [6.657, 3.049, 7.922], [4.488, 11.296, 7.836], [2.255, 9.584, 7.794], [4.466, 4.824, 7.753], [2.267, 3.041, 7.954], [0.111, 6.558, 9.505], [4.395, 6.4, 9.841], [8.878, 0.003, 10.0], [4.481, -0.026, 10.054], [6.69, 7.831, 10.14], [2.248, 7.932, 10.099], [2.228, 1.394, 10.357], [6.655, 1.476, 10.407], [0.036, 4.406, 11.284], [4.269, 4.579, 11.845], [8.802, 10.918, 12.014], [4.364, 10.839, 12.134], [8.228, 6.659, 12.369], [6.687, 8.9, 12.975], [2.367, 6.656, 12.932], [6.661, -0.074, 13.026], [2.325, 1.962, 13.139], [6.768, 4.097, 13.126], [5.105, 6.506, 13.96], [0.546, 8.473, 13.965], [0.626, -0.001, 14.001], [0.671, 4.061, 13.967], [5.04, 2.036, 14.16], [5.256, 10.663, 14.59], [3.293, 4.213, 14.84], [7.808, 2.008, 14.816], [3.305, -0.068, 14.945], [3.297, 8.55, 14.986], [7.67, 6.326, 14.945], [7.804, 10.647, 15.028], [5.986, 8.425, 15.861], [5.916, 4.24, 15.835], [1.468, 6.33, 15.774], [5.971, 0.079, 15.911], [1.491, 10.631, 15.816], [1.518, 2.075, 15.934], [8.652, 8.45, 16.771], [8.647, -0.025, 16.81], [8.61, 4.18, 16.736], [4.154, 6.34, 16.716], [4.076, 10.61, 16.904], [4.167, 2.099, 16.782], [6.852, 6.331, 17.694], [6.83, 10.58, 17.676], [6.849, 2.1, 17.689], [2.377, 8.45, 17.691], [2.398, -0.012, 17.692], [2.379, 4.217, 17.635], [5.05, 8.445, 18.618], [5.07, -0.039, 18.657], [5.061, 4.235, 18.603], [0.597, 6.324, 18.572], [0.605, 10.579, 18.592], [0.597, 2.102, 18.609], [3.28, 6.347, 19.517], [3.283, 10.572, 19.564], [3.284, 2.101, 19.479], [7.747, 8.464, 19.525], [7.755, -0.036, 19.524], [7.754, 4.227, 19.505], [1.495, 8.457, 20.43], [1.505, -0.066, 20.404], [1.511, 4.242, 20.411], [5.961, 6.35, 20.447], [5.975, 10.561, 20.445], [5.957, 2.104, 20.444], [8.653, 6.353, 21.333], [8.659, 10.564, 21.401], [8.662, 2.088, 21.302], [4.172, 8.458, 21.406], [4.173, -0.042, 21.348], [4.188, 4.244, 21.355], [6.873, 8.447, 22.297], [6.842, -0.057, 22.242], [6.884, 4.244, 22.262], [2.41, 6.372, 22.303], [2.423, 10.558, 22.261], [2.448, 2.092, 22.158]]}, "structure_relaxed_in_r2scan": {"lattice_angstrom": [[8.936, 0.0, 0.0], [0.0, 12.753, 0.0], [4.468, -3.525, 39.819]], "species": ["Al", "Al", "Al", "Al", "Al", "Al", "Al", "Al", "Sc", "Al", "Sc", "Sc", "Al", "Al", "Al", "Al", "Al", "Al", "Zn", "Al", "Sc", "Sc", "Sc", "Te", "Te", "Te", "Zn", "Te", "Te", "Te", "Te", "Te", "Te", "Te", "Cd", "Cd", "Cd", "Cd", "Zn", "Te", "Zn", "Te", "Zn", "Te", "Zn", "Te", "Te", "Cd", "Te", "Cd", "Te", "Cd", "Te", "Cd", "Zn", "Te", "Zn", "Te", "Zn", "Te", "Zn", "Te", "Te", "Cd", "Te", "Cd", "Te", "Cd", "Te", "Cd", "Zn", "Te", "Zn", "Te", "Zn", "Te", "Zn", "Te", "Te", "Cd", "Te", "Cd", "Te", "Cd", "Te", "Cd", "Zn", "Te", "Zn", "Te", "Zn", "Te", "Zn", "Te", "Te", "Cd", "Te", "Cd", "Te", "Cd", "Te", "Cd", "Zn", "Zn", "Zn", "Zn", "Te", "Te", "Te", "Te", "Te", "Te", "Te", "Te", "Al", "Sc", "Cd", "Sc", "Al", "Sc", "Al", "Al", "Al", "Al", "Al", "Al", "Sc", "Al", "Sc", "Sc", "Al", "Al", "Al", "Al", "Al", "Al", "Al", "Al", "Sc", "Sc", "Sc", "Al", "Al", "Al", "Al", "Al", "Al", "Al", "Al", "Al", "Sc", "Sc", "Sc", "Al", "Al", "Al", "Al", "Al", "Al", "Al", "Al", "Al", "Sc", "Sc", "Sc", "Al", "Al", "Al", "Al", "Al", "Al", "Al", "Al", "Al", "Sc", "Sc", "Sc", "Al", "Al", "Al"], "cartesian_positions_angstrom": [[0.561, 5.637, -16.648], [0.569, 1.353, -16.633], [0.584, 9.884, -16.616], [5.023, 3.499, -16.705], [5.068, 7.844, -16.694], [5.065, 11.984, -16.605], [3.225, 5.626, -15.844], [3.319, 9.859, -15.754], [7.694, 3.523, -15.749], [3.201, 1.39, -15.69], [7.698, 7.741, -15.757], [7.763, 11.993, -15.528], [5.775, 5.651, -15.291], [5.74, 1.39, -15.131], [1.391, 7.664, -14.869], [5.935, 9.914, -14.856], [1.41, 3.645, -14.816], [1.52, 12.078, -14.75], [0.056, 1.606, -13.972], [8.652, 9.674, -13.914], [4.277, 7.655, -13.934], [4.301, 3.616, -13.851], [4.166, 12.029, -13.697], [6.93, 4.745, -13.2], [2.24, 5.683, -13.049], [2.382, 9.624, -12.837], [8.601, 11.918, -12.725], [6.548, 0.96, -12.642], [6.656, 8.373, -12.488], [2.432, 1.742, -12.442], [4.433, 11.481, -10.16], [8.889, 11.405, -10.084], [4.468, 5.025, -10.041], [0.065, 5.02, -10.043], [2.261, 3.3, -9.917], [6.6, 9.744, -9.921], [2.248, 9.81, -9.776], [6.734, 3.586, -9.537], [-0.003, 0.057, -7.793], [6.709, 7.866, -7.833], [0.005, 6.349, -7.826], [6.676, 1.434, -7.795], [4.436, -0.03, -7.839], [2.237, 7.847, -7.82], [4.483, 6.366, -7.818], [2.235, 1.457, -7.799], [0.0, 11.288, -5.585], [6.702, 9.564, -5.585], [0.0, 4.912, -5.585], [6.702, 3.188, -5.585], [4.468, 11.288, -5.585], [2.234, 9.564, -5.585], [4.468, 4.912, -5.585], [2.234, 3.188, -5.585], [0.0, 0.0, -3.351], [6.702, 7.841, -3.351], [0.0, 6.376, -3.351], [6.702, 1.464, -3.351], [4.468, 0.0, -3.351], [2.234, 7.841, -3.351], [4.468, 6.376, -3.351], [2.234, 1.464, -3.351], [0.0, 11.288, -1.117], [6.702, 9.564, -1.117], [0.0, 4.912, -1.117], [6.702, 3.188, -1.117], [4.468, 11.288, -1.117], [2.234, 9.564, -1.117], [4.468, 4.912, -1.117], [2.234, 3.188, -1.117], [0.0, 0.0, 1.117], [6.702, 7.841, 1.117], [0.0, 6.376, 1.117], [6.702, 1.464, 1.117], [4.468, 0.0, 1.117], [2.234, 7.841, 1.117], [4.468, 6.376, 1.117], [2.234, 1.464, 1.117], [0.0, 11.288, 3.351], [6.702, 9.564, 3.351], [0.0, 4.912, 3.351], [6.702, 3.188, 3.351], [4.468, 11.288, 3.351], [2.234, 9.564, 3.351], [4.468, 4.912, 3.351], [2.234, 3.188, 3.351], [0.0, 0.0, 5.585], [6.702, 7.841, 5.585], [0.0, 6.376, 5.585], [6.702, 1.464, 5.585], [4.468, 0.0, 5.585], [2.234, 7.841, 5.585], [4.468, 6.376, 5.585], [2.234, 1.464, 5.585], [-0.001, 11.287, 7.775], [6.703, 9.568, 7.84], [-0.008, 4.761, 7.636], [6.648, 3.065, 7.929], [4.478, 11.299, 7.825], [2.252, 9.588, 7.805], [4.46, 4.83, 7.754], [2.27, 3.048, 7.972], [0.084, 6.559, 9.527], [4.408, 6.391, 9.887], [8.876, -0.02, 9.996], [4.464, -0.052, 10.082], [6.691, 7.839, 10.136], [2.24, 7.923, 10.07], [2.218, 1.386, 10.337], [6.648, 1.434, 10.356], [-0.011, 4.376, 11.296], [4.238, 4.5, 11.829], [8.804, 10.95, 12.016], [4.312, 10.844, 12.181], [8.35, 6.65, 12.46], [6.69, 8.855, 13.016], [2.428, 6.696, 12.937], [6.652, -0.089, 13.039], [2.368, 1.977, 13.127], [6.751, 4.159, 13.155], [5.08, 6.504, 13.969], [0.562, 8.507, 14.004], [0.644, 0.022, 13.991], [0.661, 4.101, 13.977], [5.073, 2.053, 14.151], [5.275, 10.657, 14.604], [3.292, 4.207, 14.861], [7.825, 2.024, 14.81], [3.331, -0.058, 14.913], [3.315, 8.569, 14.98], [7.684, 6.333, 14.972], [7.816, 10.641, 15.032], [5.972, 8.404, 15.876], [5.925, 4.224, 15.849], [1.479, 6.337, 15.78], [5.978, 0.08, 15.914], [1.501, 10.637, 15.787], [1.529, 2.072, 15.93], [8.644, 8.446, 16.765], [8.651, -0.018, 16.79], [8.619, 4.18, 16.727], [4.165, 6.342, 16.707], [4.07, 10.619, 16.9], [4.173, 2.095, 16.783], [6.853, 6.329, 17.699], [6.827, 10.597, 17.67], [6.853, 2.099, 17.687], [2.374, 8.459, 17.692], [2.392, -0.017, 17.685], [2.38, 4.219, 17.639], [5.049, 8.454, 18.612], [5.068, -0.025, 18.644], [5.066, 4.228, 18.582], [0.602, 6.332, 18.565], [0.614, 10.595, 18.591], [0.604, 2.102, 18.597], [3.272, 6.356, 19.509], [3.281, 10.582, 19.562], [3.277, 2.097, 19.472], [7.738, 8.454, 19.525], [7.758, -0.04, 19.52], [7.754, 4.224, 19.5], [1.488, 8.473, 20.416], [1.5, -0.049, 20.423], [1.516, 4.234, 20.41], [5.958, 6.354, 20.44], [5.956, 10.571, 20.46], [5.948, 2.108, 20.441], [8.653, 6.351, 21.326], [8.649, 10.571, 21.407], [8.653, 2.106, 21.322], [4.154, 8.456, 21.408], [4.168, -0.031, 21.354], [4.186, 4.233, 21.336], [6.851, 8.454, 22.286], [6.834, -0.03, 22.253], [6.862, 4.245, 22.269], [2.396, 6.378, 22.264], [2.412, 10.559, 22.251], [2.439, 2.096, 22.17]]}}], "notes_on_the_results": {"notes": ["in cell 1 the two interfaces together are rich in the semiconductor's anions, as the search could choose among a face's endings and add atoms; a real contact with fewer to draw on could have another barrier", "the search could add or remove atoms at the chemical potentials given, as if from a reservoir, and the interface energy includes what that gained; had the two crystals been their only source, with pure elements left over or the alloy's proportions shifted, the same cells would give 1.28 J/m², or less if those elements reacted in turn"]}, "run_times": ["structure search with the learned potential PET-MAD, 2 runs (142 to 180 atoms): 813 to 1,291 s each on 16 vCPUs (AMD EPYC).", "r²SCAN relaxation in our DFT code (180 atoms): 276 s on 16 vCPUs (AMD EPYC).", "r²SCAN single point in our DFT code (180 atoms): 366 s on 60 vCPUs (Intel Xeon)."]}